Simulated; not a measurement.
{"formula": "BaPdGe", "space_group": "P2_13", "property": "electric field gradients and quadrupole couplings", "method": {"name": "r²SCAN", "program": "our DFT code", "known_error": "In our tests on 74 crystals, 83 quadrupole couplings of various elements lay typically 10% from the measured ones, and within 25% four times in five, though small ones can be far off."}, "notes": ["The gradients are for atoms at rest. Vzz is the tensor's principal value of largest size. A coupling is the size of eQVzz/h, for the isotope's tabulated quadrupole moment Q (Stone, IAEA, INDC(NDS)-0833, 2021).", "The gradient at Pd is what is left of large parts that cancel. In our repeats of gradients over 0.3 × 10²¹ V/m² that passed our other checks, our DFT code's and VASP's sizes differed by over a quarter at 3 of 36 sites of Pd and 12 of 55 of Pt."], "caution": "Some of these results are doubtful; see the notes after them.", "structure": {"cell": {"a": 6.806}, "sites": [["Ba", "4a", 0.1126, 0.1126, 0.1126], ["Pd", "4a", 0.8424, 0.8424, 0.8424], ["Ge", "4a", 0.409, 0.409, 0.409]], "relaxed_in": "r²SCAN", "starting_structure": "a calculated one, made by putting other elements into a structure from the Materials Project or the Crystallography Open Database and relaxing it with the learned potential PET-OMat"}, "values": {"sites": {"Ba": {"Vzz_1e21_V_per_m2": -4.64, "asymmetry": 0.0, "Vzz_axis": "along ⟨111⟩ (along its bonds to Ge and Pd)", "isotope": "137Ba", "quadrupole_coupling_size_MHz": 26.5, "highest_NQR_line_MHz": 13.2}, "Pd": {"Vzz_1e21_V_per_m2": 10.4, "asymmetry": 0.0, "isotope": "105Pd", "quadrupole_coupling_size_MHz": 166, "highest_NQR_line_MHz": 49.7}, "Ge": {"Vzz_1e21_V_per_m2": 7.66, "asymmetry": 0.0, "isotope": "73Ge", "quadrupole_coupling_size_MHz": 36.3, "highest_NQR_line_MHz": 6.05}}}, "ground_state": {"method": "r²SCAN", "program": "our DFT code", "energy_above_hull_meV_per_atom": 0, "magnetic_order": "none"}, "notes_on_the_results": {"notes": ["Among the atoms of Ba, Vzz lies along 4 different directions.", "At Pd and Ge, a coarser mesh of k-points may change the gradient by up to a quarter, or by 0.04 × 10²¹ V/m² where it is small.", "The remaining notes are on the crystal's structure and ground state.", "Learned potentials relaxed some other structures of this formula and put them higher, and DFT didn't calculate them, so one may still be lower."]}, "run_times": {"this_property": ["Our DFT code, r²SCAN single point with electric field gradients (12 atoms, 686 k-points): 15 s on 16 vCPUs (AMD EPYC).", "Our DFT code, r²SCAN single point with electric field gradients (12 atoms, 250 k-points): 27 s on 4 vCPUs (AMD EPYC).", "Together these used 5.8 vCPU-minutes."]}}